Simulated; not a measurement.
{"formula": "NbNi6Zn5", "space_group": "P2/m", "property": "optical response and colour of a metal", "method": {"name": "r²SCAN", "program": "dft", "known_error": "In our tests on 21 metals, its reflectance near 633 nm missed the measured one by 4 percentage points in the median, but by 19 to 28 in copper, TiN and AuAl₂, and in an earlier test by 38 in VN."}, "notes": ["The spectrum is that of independent particles, without local fields or spin–orbit coupling. The free electrons' damping isn't calculated, but taken as 0.1 eV. The transitions between bands are smeared by 0.1 eV, and their lifetimes, which would smooth peaks and dips, are left out.", "A reflectance is a flat surface's at normal incidence, and the colour is that of its mirror reflection in daylight. They and ε are means over polarisations. The film is free-standing and has that mean ε, and the sunlight is AM1.5G. The sphere is far smaller than the wavelength, and a value for a range is a mean over photon energy.", "The lowest plasmon is taken as the first energy at which ε₁ rises through zero with an ε₂ under 2, or under 5 if that zero is sharp. The strongest peak of energy loss can lie far higher. Over 8 eV ε₁ often grazes zero, so the plasmon can be many eV wide, and another zero could have counted. Its energy hasn't been tested against measurement."], "structure": {"cell": {"a": 4.253, "b": 5.453, "c": 6.319, "beta": 98.76}, "sites": [["Nb", "1a", 0, 0, 0], ["Ni", "2j", 0.5, 0.2543, 0], ["Ni", "4o", 0.148, 0.2544, 0.3356], ["Zn", "1b", 0, 0.5, 0], ["Zn", "2m", 0.3552, 0, 0.6642], ["Zn", "2n", 0.3498, 0.5, 0.6695]], "relaxed_in": "r²SCAN", "starting_structure": "a calculated one from the Alexandria database"}, "values": {"unscreened_plasma_energy_of_free_electrons_eV": 2.85, "least_unscreened_plasma_energy_over_polarisations_eV": 2.37, "polarisation_of_plasmon_and_onset": "in the direction in which the crystal conducts best", "lowest_plasmon_eV": 14.22, "interband_onset_eV": null, "reflectance_percent": {"450 nm": 54, "550 nm": 58, "633 nm": 59, "650 nm": 59}, "permittivity_at_633_nm": {"ε1": -1.0, "ε2": 27}, "interband_ε2": {"0.5 eV": 83, "0.75 eV": 51, "1 eV": 40, "1.25 eV": 36, "1.5 eV": 30, "2 eV": 26, "3 eV": 15, "5 eV": 8.3}, "plasmonic_quality_−ε1/ε2_at_633_nm": 0.04, "colour_CIELAB": {"L*": 81, "a*": 0, "b*": 4, "C*": 4}, "sunlight_absorbed_by_an_opaque_piece_percent": 40, "daylight_through_a_10_nm_film_percent": 19, "width_of_hyperbolic_range_eV": 0.0, "absorption_of_a_small_sphere_in_water_um2_per_um3": {"400 to 700 nm": 13, "700 to 1350 nm": 4.3}, "mean_interband_ε2_from_800_to_2500_nm": 45}, "ground_state": {"method": "r²SCAN", "program": "dft", "energy_above_hull_meV_per_atom": 32, "magnetic_order": "none"}, "notes_on_the_results": {"notes": ["The free electrons' plasma energy is 2.85 eV (3.5 nearly perpendicular to the bc plane, 2.5 along b and 2.4 at 4° from c). The plasmon is given for light polarised in the direction in which the crystal conducts best. With the transitions between bands, the lowest plasmon lies at 14.22 eV, where that polarisation's ε₁ rises through zero and ε₂, with the free electrons' part, is 1.3.", "For light polarised in the direction in which the crystal conducts best, the ε₂ of the transitions between bands is already over 1 at 0.3 eV, the lowest energy that is looked at, so no onset is given. A clear window, in which it stays under 1 just above the plasmon, is looked for only where the plasmon lies under 5 eV.", "At 633 nm, by axis, ε is −6.7 + 27i at 48° from a, −0.83 + 25i at 39° from c and 4.4 + 28i along b. Depending on the polarisation, the reflectance runs from 57 to 63%, a contrast of 6 points.", "The absorption of a small sphere of it in water has no strong, clear peak between 0.5 and 5 eV, but rises to 64 μm² per μm³ by 5 eV. The sphere's plasmon needs ε₁ near −3.5 and a small ε₂.", "From 0.3 eV, the lowest energy that is looked at, to 2.09 eV, ε₁ is negative for one polarisation and positive for another, and that is the widest of several such stretches. But to count as hyperbolic it has to be larger in size than ε₂ in both, and no such range is 0.05 eV wide. Within that stretch it comes nearest at 1.84 eV, where ε is −6.8 + 30i at 44° from c and 5.4 + 27i along b."]}, "run_times": {"this_property": ["r²SCAN single point with independent-particle optics (12 atoms, 400 k-points, 200-point k-mesh for the optics, 174 bands, k·p interpolation between the k-points): 70 s on 16 vCPUs (AMD EPYC)."]}}